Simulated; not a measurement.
{"formula": "KSrI2Br", "space_group": "Cmcm", "property": "refractive index and optical absorption", "method": {"name": "r²SCAN+rVV10 by independent particles, moved to HSE06's gap, without excitons, local fields, phonons or spin–orbit coupling", "program": "dft", "known_error": "In our tests on 54 crystals with direct gaps over 1.2 eV, it missed the refractive index measured below the gap by 3% on average, while Abbe numbers were about a quarter too high, and absorption near the edge was often only half the measured."}, "notes": ["If p, d or f levels of I form a band edge, spin–orbit coupling mixes them, which can brighten a weak or forbidden transition, though not one that parity forbids, and can shrink the spread between polarisations.", "The onsets rest on HSE06's gap, which is too narrow in such halides, and leave out excitons, which lower a real edge and so take back part of that error. In our tests on five, that gap lay from 1.5 eV under the measured edge of absorption to 0.3 above it.", "Coordinates of k are in the reciprocal axes of the conventional cell.", "The remaining notes are on the crystal's structure and ground state.", "The gap of a halide in r²SCAN+rVV10 is typically 25 to 35% too narrow, by our tests.", "With spin–orbit coupling a gap in r²SCAN+rVV10 is usually too narrow, so it needn't be nearer the real one than the gap without."], "caution": "Some of these results are doubtful; see the notes after them.", "values": {"refractive_index_at_long_wavelengths": 1.81, "electronic_permittivity": 3.29, "refractive_index_at_589_nm": 1.86, "refractive_index_at_589_nm_by_polarisation": {"along a": 1.87, "along b": 1.86, "along c": 1.83}, "birefringence_at_long_wavelengths": 0.034, "birefringence_at_589_nm": 0.04, "abbe_number": 28, "onset_of_direct_absorption_at_1_per_μm_eV": 5.24, "onset_above_band_gap_eV": 0.47, "onset_of_direct_absorption_at_10_per_μm_eV": 5.5, "direct_absorption_at_589_nm_per_μm": 0, "efficiency_of_an_ideal_solar_cell_0.5_μm_thick_by_direct_absorption_percent": 0.0}, "structure": {"cell": {"a": 4.693, "b": 15.184, "c": 11.134}, "sites": [["K", "4c", 0, 0.269, 0.25], ["Sr", "4a", 0, 0, 0], ["I", "8f", 0, 0.357, 0.562], ["Br", "4c", 0, 0.9215, 0.25]], "relaxed_in": "r²SCAN+rVV10", "starting_structure": "a calculated one from the Alexandria database"}, "ground_state": {"method": "r²SCAN+rVV10", "program": "dft", "energy_above_hull_meV_per_atom": 17, "magnetic_order": "none"}, "notes_on_the_results": {"notes": ["Every transition is moved up by 0.53 eV, which makes the least direct gap 4.91 eV, as in HSE06. The band gap in HSE06 is 4.77 eV, and without phonons nothing is absorbed between the two.", "The transition across r²SCAN+rVV10's least direct gap, at the zone-boundary point k = (0, 1, 0), is forbidden or nearly so: its Kane energy 2|p|²/m is under 0.01 eV. The first transition at that point whose mean Kane energy is 1 eV or more lies 0.49 eV higher.", "Direct absorption that is under 1 per μm, but can still matter in a thick piece, begins at the least direct gap of 4.91 eV.", "Some polarisation reaches 1 per μm at 5.01 eV, and at 5.31 eV all of them do, a spread of 0.30 eV. By axis, it is first reached at 5.31 eV along a, 5.23 eV along b and 5.01 eV along c. In between, the strongest absorption falls back to 1.6 per μm, at 5.22 eV.", "Up to 12 eV, the mean ε₂, smoothed by 0.1 eV, has a peak of 6.1 at 7.7 eV.", "Spin–orbit coupling, which is left out, narrows the least direct gap by 0.23 eV, and may move the onsets by as much."]}, "run_times": {"this_property": ["HSE06 single point with band energies (10 atoms, 20 k-points, bands at 4 k-points): 15 s on 16 vCPUs (Intel Xeon).", "r²SCAN+rVV10 single point with independent-particle optics (10 atoms, 48 k-points, 137 bands, k·p interpolation between the k-points): 1.9 min on 4 vCPUs (Intel Xeon).", "r²SCAN+rVV10 single point with independent-particle optics (10 atoms, 48 k-points, 1 k-point for the optics, 41 empty bands): 47 s on 4 vCPUs (Intel Xeon).", "Together these used 15 vCPU-minutes."]}}